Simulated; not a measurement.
{"formula": "C21H14INO2S", "space_group": "P-1", "property": "electric field gradients and quadrupole couplings", "method": {"name": "r²SCAN+rVV10", "program": "dft", "known_error": "In our tests on 74 crystals, 83 quadrupole couplings of various elements lay typically 10% from the measured ones, and within 25% four times in five, though small ones can be far off."}, "notes": ["The gradients are for atoms at rest. Vzz is the tensor's principal value of largest size. A coupling is the size of eQVzz/h, for the isotope's tabulated quadrupole moment Q (Stone, IAEA, INDC(NDS)-0833, 2021). A site's number counts its element's sites in the structure's order.", "Spin–orbit coupling is left out, which can move the gradients at and beside I. In our tests it moved some heavy elements' by next to nothing, and Bi's in Bi₂Se₃ by over half.", "Our tests had no ²H, and no ¹⁴N in a molecule. Where water or a CH₃, NH₃ or NH₄ group turns, a measured coupling is an average, and can be far smaller."], "caution": "The crystal's structure or ground state is in some doubt; see the notes after the results.", "values": {"sites": {"C1": {"Vzz_1e21_V_per_m2": 3.3, "asymmetry": 0.16}, "C2": {"Vzz_1e21_V_per_m2": 3.24, "asymmetry": 0.16}, "C3": {"Vzz_1e21_V_per_m2": 3.48, "asymmetry": 0.11}, "C4": {"Vzz_1e21_V_per_m2": 2.57, "asymmetry": 0.27}, "C5": {"Vzz_1e21_V_per_m2": 3.35, "asymmetry": 0.09}, "C6": {"Vzz_1e21_V_per_m2": 3.05, "asymmetry": 0.11}, "C7": {"Vzz_1e21_V_per_m2": 2.27, "asymmetry": 0.62}, "C8": {"Vzz_1e21_V_per_m2": 2.38, "asymmetry": 0.65}, "C9": {"Vzz_1e21_V_per_m2": 2.09, "asymmetry": 0.73}, "C10": {"Vzz_1e21_V_per_m2": 2.24, "asymmetry": 0.72}, "C11": {"Vzz_1e21_V_per_m2": 2.96, "asymmetry": 0.16}, "C12": {"Vzz_1e21_V_per_m2": 3.9, "asymmetry": 0.14}, "C13": {"Vzz_1e21_V_per_m2": 3.0, "asymmetry": 0.18}, "C14": {"Vzz_1e21_V_per_m2": 3.28, "asymmetry": 0.29}, "C15": {"Vzz_1e21_V_per_m2": 3.15, "asymmetry": 0.12}, "C16": {"Vzz_1e21_V_per_m2": -2.16, "asymmetry": 0.22}, "C17": {"Vzz_1e21_V_per_m2": 2.97, "asymmetry": 0.13}, "C18": {"Vzz_1e21_V_per_m2": 3.0, "asymmetry": 0.13}, "C19": {"Vzz_1e21_V_per_m2": 3.12, "asymmetry": 0.02}, "C20": {"Vzz_1e21_V_per_m2": 3.0, "asymmetry": 0.1}, "C21": {"Vzz_1e21_V_per_m2": 3.14, "asymmetry": 0.12}, "H1": {"Vzz_1e21_V_per_m2": 2.9, "asymmetry": 0.06, "isotope": "2H", "quadrupole_coupling_size_MHz": 0.2, "highest_NQR_line_MHz": 0.153}, "H2": {"Vzz_1e21_V_per_m2": 2.84, "asymmetry": 0.05, "isotope": "2H", "quadrupole_coupling_size_MHz": 0.196, "highest_NQR_line_MHz": 0.149}, "H3": {"Vzz_1e21_V_per_m2": 2.84, "asymmetry": 0.07, "isotope": "2H", "quadrupole_coupling_size_MHz": 0.196, "highest_NQR_line_MHz": 0.15}, "H4": {"Vzz_1e21_V_per_m2": 2.85, "asymmetry": 0.05, "isotope": "2H", "quadrupole_coupling_size_MHz": 0.197, "highest_NQR_line_MHz": 0.15}, "H5": {"Vzz_1e21_V_per_m2": 2.82, "asymmetry": 0.05, "isotope": "2H", "quadrupole_coupling_size_MHz": 0.195, "highest_NQR_line_MHz": 0.148}, "H6": {"Vzz_1e21_V_per_m2": 2.9, "asymmetry": 0.07, "isotope": "2H", "quadrupole_coupling_size_MHz": 0.2, "highest_NQR_line_MHz": 0.154}, "H7": {"Vzz_1e21_V_per_m2": 2.84, "asymmetry": 0.07, "isotope": "2H", "quadrupole_coupling_size_MHz": 0.196, "highest_NQR_line_MHz": 0.15}, "H8": {"Vzz_1e21_V_per_m2": 2.86, "asymmetry": 0.07, "isotope": "2H", "quadrupole_coupling_size_MHz": 0.197, "highest_NQR_line_MHz": 0.151}, "H9": {"Vzz_1e21_V_per_m2": 2.77, "asymmetry": 0.05, "isotope": "2H", "quadrupole_coupling_size_MHz": 0.191, "highest_NQR_line_MHz": 0.146}, "H10": {"Vzz_1e21_V_per_m2": 2.92, "asymmetry": 0.06, "isotope": "2H", "quadrupole_coupling_size_MHz": 0.202, "highest_NQR_line_MHz": 0.154}, "H11": {"Vzz_1e21_V_per_m2": 2.83, "asymmetry": 0.06, "isotope": "2H", "quadrupole_coupling_size_MHz": 0.195, "highest_NQR_line_MHz": 0.149}, "H12": {"Vzz_1e21_V_per_m2": 2.82, "asymmetry": 0.06, "isotope": "2H", "quadrupole_coupling_size_MHz": 0.195, "highest_NQR_line_MHz": 0.149}, "H13": {"Vzz_1e21_V_per_m2": 2.88, "asymmetry": 0.06, "isotope": "2H", "quadrupole_coupling_size_MHz": 0.199, "highest_NQR_line_MHz": 0.152}, "H14": {"Vzz_1e21_V_per_m2": 2.9, "asymmetry": 0.05, "isotope": "2H", "quadrupole_coupling_size_MHz": 0.201, "highest_NQR_line_MHz": 0.153}, "O1": {"Vzz_1e21_V_per_m2": 11.6, "asymmetry": 0.07, "isotope": "17O", "quadrupole_coupling_size_MHz": 7.21, "highest_NQR_line_MHz": 2.16}, "O2": {"Vzz_1e21_V_per_m2": 11.6, "asymmetry": 0.09, "isotope": "17O", "quadrupole_coupling_size_MHz": 7.15, "highest_NQR_line_MHz": 2.14}, "N": {"Vzz_1e21_V_per_m2": -6.3, "asymmetry": 0.53, "isotope": "14N", "quadrupole_coupling_size_MHz": 3.12, "highest_NQR_line_MHz": 2.75}, "S": {"Vzz_1e21_V_per_m2": 3.01, "asymmetry": 0.27, "isotope": "33S", "quadrupole_coupling_size_MHz": 5.05, "highest_NQR_line_MHz": 2.55}, "I": {"Vzz_1e21_V_per_m2": 120, "asymmetry": 0.13, "Vzz_axis": "towards a neighbouring C", "isotope": "127I", "quadrupole_coupling_size_MHz": 2002, "highest_NQR_line_MHz": 599}}}, "structure": {"cell": {"a": 8.131, "b": 9.69, "c": 11.697, "alpha": 86.17, "beta": 83.26, "gamma": 78.6}, "sites": [["C", "2i", 0.0119, 0.0079, 0.213], ["C", "2i", 0.0025, 0.5751, 0.2297], ["C", "2i", 0.0417, 0.1127, 0.13], ["C", "2i", 0.034, 0.7181, 0.3921], ["C", "2i", 0.0752, 0.8339, 0.9476], ["C", "2i", 0.0704, 0.496, 0.1347], ["C", "2i", 0.1212, 0.1987, 0.5981], ["C", "2i", 0.1003, 0.6527, 0.2804], ["C", "2i", 0.1371, 0.0423, 0.7837], ["C", "2i", 0.1415, 0.6735, 0.486], ["C", "2i", 0.1707, 0.7692, 0.5621], ["C", "2i", 0.2092, 0.1406, 0.6983], ["C", "2i", 0.2259, 0.5331, 0.4948], ["C", "2i", 0.2252, 0.8841, 0.9453], ["C", "2i", 0.2349, 0.4967, 0.0867], ["C", "2i", 0.2512, 0.9883, 0.863], ["C", "2i", 0.2657, 0.6536, 0.2314], ["C", "2i", 0.2827, 0.7254, 0.644], ["C", "2i", 0.3353, 0.4891, 0.5781], ["C", "2i", 0.331, 0.578, 0.1342], ["C", "2i", 0.3645, 0.5855, 0.6526], ["H", "2i", -0.0056, 0.4326, 0.0995], ["H", "2i", 0.0495, 0.7528, 1.0119], ["H", "2i", 0.1239, 0.4292, 0.7314], ["H", "2i", 0.1026, 0.9686, 0.274], ["H", "2i", 0.1581, 0.152, 0.1261], ["H", "2i", 0.1096, 0.8788, 0.5544], ["H", "2i", 0.2056, 0.4584, 0.4355], ["H", "2i", 0.2877, 0.4333, 0.0134], ["H", "2i", 0.3169, 0.8433, 1.0053], ["H", "2i", 0.3084, 0.8008, 0.7005], ["H", "2i", 0.3433, 0.7127, 0.2704], ["H", "2i", 0.3996, 0.3801, 0.5838], ["H", "2i", 0.4534, 0.5525, 0.7159], ["H", "2i", 0.4583, 0.582, 0.0964], ["O", "2i", 0.431, 0.1719, 0.9151], ["O", "2i", 0.4216, 0.0269, 0.2022], ["N", "2i", 0.3586, 0.1609, 0.7119], ["S", "2i", 0.4256, 0.0723, 0.8301], ["I", "2i", 0.2627, 0.1371, 0.4407]], "relaxed_in": "r²SCAN+rVV10", "starting_structure": "a measured one from the Crystallography Open Database"}, "ground_state": {"method": "r²SCAN+rVV10", "program": "dft", "energy_above_hull_meV_per_atom": 280, "magnetic_order": "none"}, "notes_on_the_results": {"notes": ["By Löwdin's projections, I's p orbital along the axis of Vzz holds 1.04 electrons, and the two across it 1.93 each on average. These counts move charge from anions to cations, so they compare only between sites with like neighbours, and to about 0.03 electron. In our tests such counts followed large changes of a gradient, but not always those of about 10%.", "The remaining notes are on the crystal's structure and ground state.", "Its volume ends 7% smaller than in the measured structure from which it began. The calculation leaves out thermal and zero-point expansion.", "In our tests on crystals of molecules, so narrow a gap in r²SCAN+rVV10 was typically 25 to 40% narrower than HSE06's, which may itself be too narrow."]}, "run_times": {"this_property": ["r²SCAN+rVV10 single point with electric field gradients (80 atoms, 48 k-points): 96 s on 16 vCPUs (Intel Xeon).", "r²SCAN+rVV10 single point (80 atoms, 48 k-points): 62 s on 16 vCPUs (Intel Xeon).", "Together these used 42 vCPU-minutes."]}}